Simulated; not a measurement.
{"formula": "LaPtPO", "space_group": "P4/nmm", "property": "electric field gradients and quadrupole couplings", "method": {"name": "r²SCAN", "program": "dft", "known_error": "In our tests on 74 crystals, 83 quadrupole couplings of various elements lay typically 10% from the measured ones, and within 25% four times in five, though small ones can be far off."}, "notes": ["The gradients are for atoms at rest. Vzz is the tensor's principal value of largest size. A coupling is the size of eQVzz/h, for the isotope's tabulated quadrupole moment Q (Stone, IAEA, INDC(NDS)-0833, 2021).", "Spin–orbit coupling is left out, which can move the gradients at and beside Pt. In our tests it moved some heavy elements' by next to nothing, and Bi's in Bi₂Se₃ by over half."], "caution": "Some of these results are doubtful; see the notes after them.", "structure": {"origin_choice": 2, "cell": {"a": 4.211, "c": 8.164}, "sites": [["La", "2c", 0.25, 0.25, 0.3585], ["Pt", "2a", 0.75, 0.25, 0], ["P", "2c", 0.25, 0.25, 0.8583], ["O", "2b", 0.75, 0.25, 0.5]], "relaxed_in": "r²SCAN", "starting_structure": "a calculated one from the Open Quantum Materials Database"}, "values": {"sites": {"La": {"Vzz_1e21_V_per_m2": 8.96, "asymmetry": 0.0, "Vzz_axis": "along c", "isotope": "139La", "quadrupole_coupling_size_MHz": 44.6, "highest_NQR_line_MHz": 9.56}, "Pt": {"Vzz_1e21_V_per_m2": null}, "P": {"Vzz_1e21_V_per_m2": -1.58, "asymmetry": 0.0}, "O": {"Vzz_1e21_V_per_m2": 0.46, "asymmetry": 0.0, "isotope": "17O", "quadrupole_coupling_size_MHz": 0.282, "highest_NQR_line_MHz": 0.085}}}, "ground_state": {"method": "r²SCAN", "program": "dft", "energy_above_hull_meV_per_atom": 73, "magnetic_order": "none"}, "notes_on_the_results": {"notes": ["In 10²¹ V/m², Vzz comes out as +10.8 (asymmetry 0.00) at Pt. That isn't given as a value, since it's what is left of large parts that cancel, on which our codes have disagreed.", "At P and O, a coarser mesh of k-points may change the gradient by up to a quarter, or by 0.04 × 10²¹ V/m² where it is small."]}, "run_times": {"this_property": ["r²SCAN single point with electric field gradients (8 atoms, 2,744 k-points): 13 s on 16 vCPUs (AMD EPYC).", "r²SCAN single point with electric field gradients (8 atoms, 1,280 k-points): 25 s on 4 vCPUs (Intel Xeon).", "Together these used 5.1 vCPU-minutes."]}}